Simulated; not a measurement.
{"formula": "BaCa2F6", "space_group": "C2/m", "property": "phonon spectrum", "method": {"name": "harmonic phonons by finite displacements in r²SCAN", "program": "The DFT code for the forces and phonopy 4.13 for the interpolation, with our own scripts for the force constants and sums", "known_error": "In our tests of r²SCAN on insulators without moments, the highest optical frequency at Γ, without any longitudinal shift, was typically 1.3% from the measured one (91 crystals) and the entropy at 298 K 1.2% (62), with nine in ten within about 6 and 4%, but one soft polar mode was 30% too low."}, "notes": ["The force constants are from frozen waves at 6 distinct wavevectors, on a superlattice that is at least 8 Å across.", "The LO–TO splitting is from Born charges and ε∞ found by perturbation theory with r²SCAN.", "The optical frequencies at Γ are without the shift of the longitudinal modes.", "On a superlattice under 10 Å across the displacements may be off by 5% or more, since it has few of the long waves on which they rest.", "The sums over the modes are given whether or not the crystal survives to each temperature, and leave out anharmonicity and thermal expansion.", "An instability between the calculated wavevectors could be missed, as could a weak one to a uniform strain.", "The Debye temperature is that of a Debye spectrum with the same mean frequency, and can lie far from the usual one, which rests on the sound waves.", "The dispersion's lines are in the reciprocal axes of the conventional cell, and run from Γ up to the wave that doubles the primitive cell. A point with * is interpolated, which is least sure for the lowest branches, and can make a real mode imaginary. At ζ = 0 the longitudinal modes have their shift for that direction. On a superlattice under 10 Å across, a low mode with * can be off by half or more, as one was in our test of HfVGe.", "Wavevectors q are in the reciprocal axes of the conventional cell.", "The remaining notes are on the crystal's structure and ground state.", "The gap of a halide in r²SCAN is typically 25 to 35% too narrow, by our tests."], "values": {"has_imaginary_modes": false, "highest_frequency_cm-1": 475, "optical_frequencies_at_gamma_cm-1": [59, 72, 85, 103, 126, 131, 141, 142, 156, 217, 221, 224, 237, 261, 265, 278, 303, 329, 350, 355, 356, 376, 386, 406], "highest_longitudinal_frequency_at_gamma_cm-1": 475, "frequencies_at_zone_boundary_cm-1": {"q = (1, 0, 1/2)": [17, 39, 51, 68, 85, 91, 96, 97, 149, 154, 158, 173, 178, 208, 224, 234, 265, 270, 283, 323, 332, 354, 365, 386, 387, 398, 440], "q = (1, 0, 0)": [30, 56, 61, 70, 77, 82, 96, 105, 137, 143, 167, 172, 174, 221, 226, 233, 254, 272, 274, 308, 332, 355, 361, 379, 386, 416, 454], "q = (1/2, 1/2, 0)": [39, 54, 77, 82, 104, 107, 124, 144, 149, 161, 171, 196, 217, 223, 248, 254, 265, 283, 290, 302, 318, 344, 350, 368, 386, 409, 419], "q = (1/2, 1/2, 1/2)": [41, 78, 80, 89, 100, 110, 133, 136, 142, 160, 176, 177, 207, 243, 252, 254, 266, 286, 288, 297, 313, 350, 358, 369, 375, 412, 419], "q = (0, 0, 1/2)": [52, 58, 63, 64, 69, 86, 109, 117, 126, 136, 160, 169, 190, 215, 222, 236, 265, 267, 276, 303, 344, 355, 362, 369, 386, 411, 466]}, "dispersion_cm-1": {"(ζ, 0, 0)": {"ζ = 0": [0, 0, 0, 68, 72, 85, 103, 126, 132, 142, 156, 163, 217, 221, 224, 237, 265, 267, 278, 303, 331, 354, 355, 376, 386, 406, 473], "ζ = 1/2*": [33, 36, 59, 70, 78, 82, 105, 111, 128, 142, 155, 167, 200, 223, 229, 235, 252, 265, 278, 308, 325, 355, 368, 376, 386, 407, 465], "ζ = 1": [30, 56, 61, 70, 77, 82, 96, 105, 137, 143, 167, 172, 174, 221, 226, 233, 254, 272, 274, 308, 332, 355, 361, 379, 386, 416, 454]}, "(0, ζ, 0)": {"ζ = 0": [0, 0, 0, 59, 72, 88, 103, 131, 134, 141, 142, 156, 217, 224, 237, 261, 265, 274, 278, 303, 329, 350, 356, 376, 386, 406, 456], "ζ = 1/2*": [41, 55, 84, 84, 97, 103, 125, 128, 157, 164, 175, 195, 220, 227, 249, 254, 272, 273, 290, 290, 329, 348, 355, 358, 387, 407, 419], "ζ = 1": [30, 56, 61, 70, 77, 82, 96, 105, 137, 143, 167, 172, 174, 221, 226, 233, 254, 272, 274, 308, 332, 355, 361, 379, 386, 416, 454]}, "(0, 0, ζ)": {"ζ = 0": [0, 0, 0, 72, 84, 85, 103, 126, 141, 142, 147, 156, 217, 221, 226, 237, 261, 265, 278, 303, 335, 355, 355, 376, 386, 406, 469], "ζ = 1/4*": [30, 33, 51, 70, 78, 83, 107, 126, 131, 137, 156, 158, 207, 220, 222, 236, 264, 265, 277, 303, 340, 355, 359, 373, 386, 408, 468], "ζ = 1/2": [52, 58, 63, 64, 69, 86, 109, 117, 126, 136, 160, 169, 190, 215, 222, 236, 265, 267, 276, 303, 344, 355, 362, 369, 386, 411, 466]}}, "density_of_states": {"bin_width_cm-1": 25, "percent_of_modes": [0, 4, 6, 10, 7, 7, 7, 5, 5, 7, 10, 5, 5, 4, 8, 4, 4, 2, 1]}, "mean_frequency_cm-1": 222, "mean_frequency_by_element_cm-1": {"Ba": 96, "Ca": 244, "F": 235}, "debye_temperature_of_the_mean_frequency_K": 425, "widest_gap_cm-1": 0, "zero_point_energy_meV_per_atom": 41.2, "vibrational_free_energy_meV_per_atom": {"50 K": 41, "100 K": 37, "200 K": 21, "298 K": -4, "600 K": -124, "1000 K": -341}, "vibrational_entropy_J_per_K_mol_atoms": {"50 K": 3.3, "100 K": 9.5, "200 K": 20.8, "298 K": 29.2, "600 K": 45.6, "1000 K": 58.1}, "isochoric_heat_capacity_J_per_K_mol_atoms": {"50 K": 5.8, "100 K": 12.5, "200 K": 19.7, "298 K": 22.3, "600 K": 24.2, "1000 K": 24.7}, "isochoric_specific_heat_at_298_K_J_per_g_K": 0.604, "mean_on_site_force_constant_N_per_m": {"Ba": 105, "Ca": 169, "F": 76}, "rms_displacement_along_one_axis_at_298_K_Å": {"Ba": 0.123, "Ca": 0.106, "F": 0.153}, "rms_displacement_along_one_axis_at_0_K_Å": {"Ba": 0.042, "Ca": 0.049, "F": 0.073}, "rms_displacement_by_axis_at_298_K_Å": {"Ba": {"a": 0.149, "b": 0.102, "c": 0.105}, "Ca": {"a": 0.105, "b": 0.103, "c": 0.109}, "F": {"a": 0.15, "b": 0.163, "c": 0.148}}}, "structure": {"cell": {"a": 11.56, "b": 4.328, "c": 7.961, "beta": 119.57}, "sites": [["Ba", "2a", 0, 0, 0], ["Ca", "4i", 0.1757, 0, 0.6037], ["F", "4i", 0.0165, 0, 0.6836], ["F", "4i", 0.2668, 0, 0.3993], ["F", "4i", 0.3519, 0, 0.8931]], "relaxed_in": "r²SCAN", "starting_structure": "a calculated one from the Alexandria database"}, "ground_state": {"method": "r²SCAN", "program": "dft", "energy_above_hull_meV_per_atom": 98, "magnetic_order": "none"}, "notes_on_the_results": {"notes": ["The zone's boundary is listed only where a wave doubles the cell. The softest mode there has 47% of its kinetic energy on Ba, 30% on F and 23% on Ca, and moves the atoms mostly along b.", "The spectrum has no gap wider than 6 cm⁻¹."]}, "run_times": {"this_property": ["r²SCAN single point, 81 runs: from 12 s (9 atoms, 64 k-points) to 42 s (18 atoms, 32 k-points) on 4 vCPUs (Intel Xeon), summing to 36 min.", "r²SCAN DFPT permittivity and Born charges with their ground state (9 atoms, 60 k-points, further k-points of its own for the field's response): 8 s on 16 vCPUs (AMD EPYC).", "phonopy, phonon spectrum and thermal properties from given force constants (9 atoms): 4 s on 4 vCPUs (AMD EPYC).", "phonopy, phonon density of states from given force constants (9 atoms): 3 s on 4 vCPUs (AMD EPYC).", "phonopy, phonon dispersion from given force constants (9 atoms): 2 s on 4 vCPUs (AMD EPYC).", "Together these used 2.5 vCPU-hours."]}}